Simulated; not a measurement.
{"formula": "Cu2Zn0.083Mg0.917SiSe4", "space_group": "Pmn2_1", "property": "random alloy", "of": {"alloy": "Cu2Zn1-xMgxSiSe4", "x": 0.917}, "method": {"name": "r²SCAN on a special quasirandom cell of 96 atoms, at 0 K and without the entropy of mixing; the gap is HSE06's without spin–orbit coupling, self-consistent on one k-point, plus what a dense mesh adds in the end members, and with degenerate band edges averaged", "program": "The DFT code, and icet 4.0 for the arrangement", "known_error": "In our tests on 80 compounds of Cu or Ag, HSE06 missed the measured gap by 0.35 eV on average, and was usually too narrow."}, "notes": ["A point with no name holds a band edge of an end member, and in the alloy may lie on a valley's slope.", "In our tests two codes' mixing energies differed by up to 1.3 meV per atom, which here would be 0.14 eV in the interaction parameter.", "The cell holds a single Zn atom, so it shows an isolated impurity and no clusters.", "The distances are means over each shared site's 4 nearest atoms.", "The formation energy is relative to fcc Cu, hcp Mg, hcp Zn, diamond Si and trigonal Se.", "Coordinates of k are in the reciprocal axes of the conventional cell."], "values": {"band_gap_eV": 2.05, "band_gap_with_spin_orbit_eV": 2.04, "gap_type": "direct", "valence_top_at": "Γ", "conduction_bottom_at": "Γ", "gaps_to_the_conduction_edge_at_other_points_eV": {"near k = (0, 0, 0.4)": 2.45}, "bowing_at_this_x_eV": 0.18, "end_members_gaps_in_this_structure_eV": {"Cu2ZnSiSe4": 1.68, "Cu2MgSiSe4": 2.1}, "mixing_energy_meV_per_atom": 0.3, "interaction_parameter_eV_per_shared_site": 0.033, "formation_energy_eV_per_atom": -0.628, "density_g_per_cm3": 4.73, "volume_Å3_per_atom": 21.89, "volume_above_vegards_law_percent": 0.0, "mean_nearest_neighbour_distances_Å": {"Zn–Se": 2.49, "Mg–Se": 2.59}}, "structure": {"cell": {"a": 7.936, "b": 6.781, "c": 6.509}, "sites": [["Cu", "4b", 0.2476, 0.1765, 0], [{"Zn": 0.083, "Mg": 0.917}, "2a", 0, 0.3463, 0.4889], ["Si", "2a", 0, 0.6757, 0.9913], ["Se", "2a", 0, 0.3528, 0.8857], ["Se", "2a", 0, 0.6953, 0.3444], ["Se", "4b", 0.2322, 0.8406, 0.8682]], "relaxed_in": "r²SCAN", "starting_structure": "one between the relaxed Cu2ZnSiSe4 and Cu2MgSiSe4, both begun in the structure of Cu2ZnSiSe4, which is a calculated one from the Materials Project"}, "ground_state": {"method": "r²SCAN", "program": "dft", "energy_above_hull_meV_per_atom": 14}, "notes_on_the_results": {"notes": ["Among measured and predicted phases the hull is of Cu3SiSe4 (I-42m), Mg2SiSe4 (Pnma), Cu, ZnSe (F-43m) and Cu4Si (P2_13), and lies 14 meV per atom below the end members in this structure, from which the mixing energy is taken.", "The structure is the supercell's average, in Cu2ZnSiSe4's symmetry, and the atoms lie up to 0.10 Å from its sites. A learned potential took the relaxation's first steps, and DFT finished it."]}, "run_times": {"this_property": ["r²SCAN single point, 3 runs (16 atoms): from 18 s (128 k-points) to 59 s (120 k-points) on 4 vCPUs, summing to 1.7 min.", "r²SCAN relaxation (16 atoms, 54 k-points, 5 steps): 54 s on 4 vCPUs (Intel Xeon 6975P-C).", "r²SCAN single point with band energies (16 atoms, 72 k-points, bands at 92 k-points): 1.9 min on 4 vCPUs (Intel Xeon 6975P-C).", "r²SCAN single point with band energies (16 atoms, 72 k-points, bands at 4 k-points): 8 s on 16 vCPUs (AMD EPYC).", "The learned potential PET-MAD, first guess at the structure, which DFT may not use (16 atoms): 51 s on 4 vCPUs (AMD EPYC).", "r²SCAN single point, 4 runs (16 atoms): from 33 s (48 k-points) to 39 s (120 k-points) on 4 vCPUs (AMD EPYC), summing to 2.4 min.", "r²SCAN relaxation (16 atoms, 36 k-points, 5 steps): 27 s on 4 vCPUs (AMD EPYC).", "r²SCAN relaxation (96 atoms, 2×2×2 k-mesh, 4 steps): 2.0 min on 16 vCPUs (AMD EPYC).", "r²SCAN single point with band energies, 2 runs: 24 s (16 atoms, 36 k-points, bands at 66 k-points) and 1.9 min (96 atoms, 1 k-point, bands at 3 k-points) on 16 vCPUs (Intel Xeon).", "r²SCAN single point with band energies, 3 runs (16 atoms): from 14 s (6 k-points, bands at 3 k-points) to 16 s (36 k-points, bands at 4 k-points) on 4 vCPUs (AMD EPYC), summing to 44 s.", "The learned potential PET-MAD, relaxations of the shaken end members, with the choice of their supercell (96 atoms): 58 s on 4 vCPUs (AMD EPYC).", "HSE06 single point with band energies, 4 runs (16 atoms, bands at 3 k-points): from 31 s (6 k-points) to 47 s (54 k-points) on 16 vCPUs (AMD EPYC), summing to 2.6 min.", "icet and the learned potential PET-MAD, search for a special quasirandom structure, and its relaxation to start DFT from (96 atoms): 40 s on 4 vCPUs (AMD EPYC).", "r²SCAN+SOC single point with band energies, 2 runs (16 atoms, 6 k-points, bands at 3 k-points): 38 to 39 s each on 4 vCPUs (AMD EPYC).", "HSE06 single point with unfolded bands (96 atoms, 1 k-point, bands at 3 k-points): 37 min on 32 vCPUs (AMD EPYC).", "Together these used 22 vCPU-hours.", "Its runs, timed or not, include those on its pure end members."]}}